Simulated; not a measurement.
{"formula": "BiCuP2Se6", "space_group": "R-3", "property": "refractive index and optical absorption", "method": {"name": "r²SCAN+rVV10 by independent particles, moved to HSE06's gap, without excitons, local fields, phonons or spin–orbit coupling", "program": "dft", "known_error": "In our tests on 54 crystals with direct gaps over 1.2 eV, it missed the refractive index measured below the gap by 3% on average, while Abbe numbers were about a quarter too high, and absorption near the edge was often only half the measured."}, "notes": ["Local fields would lower the index and the absorption most for light polarised perpendicular to its layers. In our tests on four layered semiconductors, that index less the one within the layers was 0.2 to 0.6 too high, so a large birefringence may be half the real one, and a small one many times too small or of the wrong sign. If p, d or f levels of Bi form a band edge, spin–orbit coupling mixes them, which can brighten a weak or forbidden transition, though not one that parity forbids, and can shrink the spread between polarisations.", "The onsets share the error of HSE06's gap. In our tests on 56 compounds of Tl, Pb or Bi, HSE06 without spin–orbit coupling missed the measured gap by 0.5 eV on average, and was usually too wide.", "The remaining notes are on the crystal's structure and ground state.", "r²SCAN+rVV10 puts Cu's and Ag's filled d levels too high, so such a compound's gap is typically 0.6 to 1.1 eV too narrow, and can close.", "With spin–orbit coupling a gap in r²SCAN+rVV10 is usually too narrow, so it needn't be nearer the real one than the gap without."], "caution": "Some of these results are doubtful; see the notes after them.", "structure": {"cell": {"a": 6.569, "c": 40.469}, "sites": [["Bi", "6c", 0, 0, 0.0909], ["Cu", "6c", 0, 0, 0.3837], ["P", "6c", 0, 0, 0.2205], ["P", "6c", 0, 0, 0.2765], ["Se", "18f", 0.0059, 0.3544, 0.3723], ["Se", "18f", 0.0093, 0.6245, 0.1272]], "relaxed_in": "r²SCAN+rVV10", "starting_structure": "a calculated one from the Open Quantum Materials Database"}, "values": {"refractive_index_at_long_wavelengths": 3.04, "electronic_permittivity": 9.26, "refractive_index_at_589_nm": 3.56, "refractive_index_at_589_nm_by_polarisation": {"across c": 3.78, "along c": 3.08}, "birefringence_at_long_wavelengths": 0.479, "birefringence_at_589_nm": 0.697, "abbe_number": null, "onset_of_direct_absorption_at_1_per_μm_eV": 2.23, "onset_above_band_gap_eV": 0.29, "onset_of_direct_absorption_at_10_per_μm_eV": 2.59, "direct_absorption_at_589_nm_per_μm": 0, "efficiency_of_an_ideal_solar_cell_0.5_μm_thick_by_direct_absorption_percent": 15.2}, "ground_state": {"method": "r²SCAN+rVV10", "program": "dft", "energy_above_hull_meV_per_atom": 5, "magnetic_order": "none"}, "notes_on_the_results": {"notes": ["Every transition is moved up by 0.57 eV, which makes the least direct gap 2.17 eV, as in HSE06. The band gap in HSE06 is 1.94 eV, and without phonons nothing is absorbed between the two.", "The transition across r²SCAN+rVV10's least direct gap, at Γ, is forbidden or nearly so: its Kane energy 2|p|²/m is under 0.01 eV. The first transition at that point whose mean Kane energy is 1 eV or more lies 0.05 eV higher.", "Some polarisation reaches 1 per μm at 2.22 eV, and at 2.33 eV all of them do, a spread of 0.11 eV. By axis, it is first reached at 2.22 eV across c and 2.33 eV along c.", "Up to 9 eV, the mean ε₂, smoothed, has a peak of 16 at 3.5 eV.", "The mean index rises by 0.5699 from 656 to 486 nm, for an Abbe number of 4.5, which doesn't count, since the crystal absorbs at or near those wavelengths.", "Sunlight (AM1.5G) offers 16.1 mA/cm² above the band gap of 1.94 eV, of which a film 500 nm thick on a mirror, with no reflection at its front, absorbs 10.2 by direct transitions. With only the radiative loss of a perfect absorber with that gap, a film's efficiency would be 15.2%.", "Spin–orbit coupling, which is left out, narrows the least direct gap by 0.37 eV, and may move the onsets by as much. The absorption at 589 nm could then be much stronger. A solar cell's efficiency could be far from this one.", "The remaining notes are on the crystal's structure and ground state.", "The ground state's band edges weren't searched for again with spin–orbit coupling, so its gap with that may be too wide."]}, "run_times": {"this_property": ["HSE06 single point with band energies (20 atoms, 32 k-points, bands at 3 k-points): 64 s on 16 vCPUs (AMD EPYC).", "r²SCAN+rVV10 single point with independent-particle optics, 2 runs (20 atoms, 49 k-points): 25 s (1 k-point for the optics, 35 empty bands) and 5.8 min (92 empty bands) on 16 vCPUs (AMD EPYC).", "Together these used 2.0 vCPU-hours."]}}